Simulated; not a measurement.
{"formula": "Cs5RbAu6", "space_group": "Immm", "property": "relaxed structure and formation energy", "method": {"name": "r²SCAN", "program": "our DFT code", "known_error": "On alloys and other crystals with few anions or none in our tests, it missed measured formation enthalpies by 0.05 eV per atom and volumes by 1.5% on average. Its competing phases and elements may have used any of our builds. Put on one zero, their energies agreed within 0.13 meV per atom in nine of ten, but about one magnetic run in fifty ended in another state."}, "notes": ["A learned potential took the relaxation's first steps, and DFT finished it. No distortion of lower symmetry was looked for, except any that an order of spins or orbitals brings, so the crystal may be unstable against one.", "The values with spin–orbit coupling rest on a further run, with no atom moved. All the others leave it out. In our tests on six compounds, our DFT code and VASP differed by 0.01 eV per atom on average in the coupling's effect on the formation energy.", "The hull is built from a list of measured and predicted phases of these elements, in the same method. Most of those were relaxed by a learned potential and then loosely by DFT, which in a few left the potential's cell as it was.", "In our tests the cohesive energies of 22 transition metals missed by 0.4 eV per atom on average, and a compound carries its elements' errors in proportion.", "A label such as Cs1 counts that element's sites, in the structure's order.", "The formation energy is relative to bcc Cs, bcc Rb and fcc Au.", "Our list of phases has no other structure of this formula, so none was compared.", "In an intermetallic compound, boride, carbide or silicide of a transition metal, the gap in r²SCAN can be too wide as well as too narrow."], "values": {"formation_energy_eV_per_atom": -0.349, "energy_above_hull_meV_per_atom": 11, "cohesive_energy_eV_per_atom": 2.41, "band_gap_eV": 1.18, "gap_is_direct": false, "least_direct_gap_eV": 1.83, "density_g_per_cm3": 6.98, "volume_Å3_per_atom": 38.31, "magnetic_order": "none", "formation_energy_with_spin_orbit_eV_per_atom": -0.287, "band_gap_with_spin_orbit_eV": 1.15, "least_direct_gap_with_spin_orbit_eV": 1.46, "dimensions_of_bonding": 3, "is_polar": false, "nearest_neighbours_Å": {"Rb–Au": 3.6, "Cs–Au": 3.65}, "neighbours": {"Cs1": "8 Au (4 at 3.66 and 4 at 3.74 Å), 4 Cs at 4.23 Å and 2 Rb at 4.24 Å", "Cs2": "8 Au (4 at 3.65, 2 at 3.66 and 2 at 3.71 Å) and 4 Cs at 4.24 Å", "Cs3": "8 Au (6 at 3.71 and 2 at 3.72 Å) and 6 Cs (2 at 4.23 and 4 at 4.24 Å)", "Rb": "8 Au (4 at 3.60 and 4 at 3.62 Å) and 6 Cs (2 at 4.24 and 4 at 4.28 Å)", "Au1": "2 Rb at 3.62 Å and 6 Cs (2 at 3.66, 2 at 3.71 and 2 at 3.74 Å)", "Au2": "1 Rb at 3.60 Å and 7 Cs at 3.65 to 3.72 Å"}, "lowest_mixture_of_other_formulas": [{"formula": "CsAu", "space_group": "Cmcm", "share_of_atoms": 0.833, "formation_energy_eV_per_atom": -0.366, "structure_is_from": "Alexandria"}, {"formula": "RbAu", "space_group": "Cmcm", "share_of_atoms": 0.167, "formation_energy_eV_per_atom": -0.326, "structure_is_from": "Alexandria"}], "energy_above_that_mixture_meV_per_atom": 11}, "structure": {"cell": {"a": 6.013, "b": 8.482, "c": 18.026}, "sites": [["Cs", "2a", 0, 0, 0], ["Cs", "4i", 0, 0, 0.3306], ["Cs", "4j", 0.5, 0, 0.165], ["Rb", "2d", 0.5, 0, 0.5], ["Au", "4h", 0, 0.2381, 0.5], ["Au", "8l", 0, 0.256, 0.1634]], "relaxed_in": "r²SCAN", "before_relaxation": {"source": "a calculated one from the Alexandria database", "space_group": "Immm", "cell": {"a": 6.123, "b": 8.661, "c": 18.363}, "sites": [["Cs", "2a", 0, 0, 0], ["Cs", "4i", 0, 0, 0.3319], ["Cs", "4j", 0.5, 0, 0.1656], ["Rb", "2d", 0.5, 0, 0.5], ["Au", "4h", 0, 0.2407, 0.5], ["Au", "8l", 0, 0.2549, 0.1638]]}}, "notes_on_the_results": {"notes": ["The CsAu in the mixture lies 6 meV per atom below a measured form, which is in space group Pm-3m (COD 1517937).", "The RbAu in the mixture lies 24 meV per atom below a measured form, which is in space group Pm-3m (COD 1517938).", "The relaxed crystal is itself among the listed phases, one from Alexandria.", "No moments survive from a start with parallel spins.", "The band gap is indirect, from Γ to the zone-boundary point k = (0.5, 0, 0.5). The least direct gap lies at a point near k = (0, 0, 0.4). Here k is in the reciprocal axes of the conventional cell."]}, "run_times": {"relaxation_and_ground_state": ["The learned potential PET-MAD, first guess at the structure, which DFT may not use (12 atoms): 10 s on 4 vCPUs (Intel Xeon).", "Our DFT code, r²SCAN single point, 2 runs (12 atoms): 5 s (16 k-points) and 11 s (24 k-points, spin-polarised) on 4 vCPUs (Intel Xeon).", "Our DFT code, r²SCAN relaxation (12 atoms, 24 k-points, 6 steps): 14 s on 4 vCPUs (Intel Xeon).", "Our DFT code, r²SCAN relaxation (12 atoms, 72 k-points, 2 steps): 15 s on 16 vCPUs (Intel Xeon).", "Our DFT code, r²SCAN single point with band energies, 2 runs (12 atoms, 24 k-points): 8 s (bands at 48 k-points) and 17 s (bands at 63 k-points) on 16 vCPUs (Intel Xeon).", "Our DFT code, r²SCAN single point with band energies (12 atoms, 24 k-points, bands at 9 k-points): 9 s on 4 vCPUs (Intel Xeon).", "Our DFT code, r²SCAN+SOC single point with band energies (12 atoms, 16 k-points, bands at 10 k-points): 14 s on 16 vCPUs (Intel Xeon).", "Together these used 18 vCPU-minutes."]}}